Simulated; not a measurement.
{"formula": "WC", "space_group": "P-6m2", "property": "relaxed structure and ground state", "method": {"name": "MS2", "program": "VASP 6.6.1", "in_general": "The crystal is relaxed with density functional theory in VASP, a plane-wave PAW code, using MS2, a meta-GGA functional, with spin. DFT starts from a learned potential's guess (PET-MAD or PET-OMat) where that lies near the starting structure, and from the starting structure too where the guess goes far. A few collinear magnetic orders are tried wherever a moment survives, and the relaxation keeps the starting symmetry unless such an order lowers it. All this is at 0 K, for perfectly ordered crystals, without zero-point energy, spin–orbit coupling, a Hubbard U or long-range dispersion forces. VASP gives the energies, forces and stresses, and our own optimiser moves the atoms and the cell, with the stress corrected for the finite cutoff. In our tests, runs on one structure settled in states up to 0.17 eV per atom apart, and volumes were up to 8% too small."}, "values": {"volume_Å3_per_atom": 10.3, "density_g_per_cm3": 15.78, "formation_energy_eV_per_atom": -0.098, "band_gap_eV": 0.0, "magnetic_order": "none"}, "structure": {"cell": {"a": 2.9, "c": 2.83}, "sites": [["W", "1a", 0, 0, 0], ["C", "1d", "1/3", "2/3", 0.5]], "relaxed_in": "MS2", "starting_structure": "a measured one from the Crystallography Open Database", "before_relaxation": {"space_group": "P-6m2", "cell": {"a": 2.906, "c": 2.838}, "sites": [["W", "1a", 0, 0, 0], ["C", "1d", "1/3", "2/3", 0.5]]}}, "measured": ["Measured at 300 K: a = 2.906 Å and c = 2.838 Å (Litasov et al., Journal of Applied Physics, 2010; COD 1501516). The relaxed volume is 0.7% smaller."], "notes_on_the_results": {"notes": ["Relaxed WC: space group P-6m2, 2 atoms in the primitive cell, 10.30 Å³ per atom, 15.78 g/cm³", "Neighbours: W has 6 C at 2.19 Å and 8 W (2 at 2.83 and 6 at 2.90 Å) [WC₆ trigonal prism]. C has 6 W at 2.19 Å.", "Formation energy: −0.098 eV per atom, from bcc W (space group Im-3m) and graphite (space group P6_3/mmc).", "Magnetism: no moments. No lower state came from starting with parallel spins.", "Band gap (MS2): none, so it is a metal. Its electrons could fill whole bands, but these overlap the next by at least 1.25 eV. The density of states at the Fermi level, averaged over about 0.1 eV, is 0.14 per eV per atom."]}, "run_times": {"this_calculation": ["VASP, MS2 single point, 3 runs (2 atoms, light settings): from 14 s (13×13×13 k-mesh) to 28 s (13×13×13 k-mesh, spin-polarised) on 4 vCPUs (AMD EPYC), summing to 61 s.", "The learned potential PET-OMat, finite-difference Hessian to precondition DFT's relaxation, 2 runs (2 atoms): 8 to 9 s each on 4 vCPUs (AMD EPYC).", "VASP, MS2 relaxation, 2 runs (2 atoms): 53 s (14×14×14 k-mesh, 3 steps) and 53 s (6,156 k-points, 2 steps) on 4 vCPUs (AMD EPYC).", "VASP, MS2 single point with band energies (2 atoms, 14×14×14 k-mesh, bands at 384 k-points): 48 s on 4 vCPUs (AMD EPYC).", "Together these used 15 vCPU-minutes."]}}